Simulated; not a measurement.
{"material": "amorphous Zr₀.₇Ti₀.₃O₂ on 4H-SiC", "family": "amorphous insulators on GaN and silicon carbide", "design": {"channel": "4H-SiC", "host": "Zr", "guest": "Ti", "share": 0.3, "nitrogen": 0}, "what": "band alignment of amorphous Zr₀.₇Ti₀.₃O₂ on 4H-SiC(0001)", "method": "The line-up is the mean of 10 stacks in r²SCAN, and the insulator's edges are the median of 6 vibrating cells in dielectric-dependent PBE0. All were quenched with the learned potential PET-MAD. The channel's edges are HSE06's, with spin–orbit coupling. The code is our DFT code, but for the channel's lattice and spin–orbit shift and the permittivity, which are VASP's. The interfaces are abrupt, with no interlayer. A stack has a gap if r²SCAN gives it over 0.3 eV at its one k-point. The others are averaged in, and the barriers are unsound if they are the majority. The optical permittivity is from r²SCAN in VASP.", "check_against_measurements": {"summary": "Barriers for holes were compared with 18 photoemission values from three groups, mostly of simple oxides on GaN. A change of insulator within one group's values was 0.63 eV off, against 1.03 eV for predicting no change, but among the metal oxides alone it was hardly better than predicting no change. Barriers for electrons failed the same check (1.6 eV off, no better than no change), and oxynitrides, the interface's own dipole and the other properties are unchecked.", "properties": {"barrier for holes": {"bar": "missed, with an error in a change of 0.63 eV, where 0.5 was allowed and predicting no change gives 1.03", "least_change_taken_as_resolved": "0.65 eV"}}, "failed": {"barrier for electrons": "an error in a change of 1.63 eV, against a bar of 0.50 and 1.60 for predicting no change"}}, "known_limit": "Against 12 measured cases on GaN and SiC, ten of this method's conduction edges were within about 0.8 eV, as often high as low. MgO's was about 3 eV too low, and that of an oxide of Al and Ti 1.5 eV too high. So a change in the barrier for electrons between insulators was no better than predicting none.", "caveats": ["By our own rule, a cell is partly crystallised if its cations' strongest Bragg peak is over half a perfect crystal's. Glassy ones have 0.15 to 0.4 of it, and some lie between.", "The hybrid's gaps of these glasses can miss those of real films by about 2 eV either way. Silica's is 9.9 eV against a measured 8.9 (Afanas'ev and Stesmans, 2000), and MgO's barriers on GaN are 2.3 eV for holes and 0.1 for electrons, against a measured 1.2 and 2.8 (Supardan and colleagues, 2019)."], "percent_of_stacks_with_a_gap": 100.0, "channel_gap_ev": 3.137, "values": {"electron_barrier_ev": -0.041, "hole_barrier_ev": 1.879, "insulator_gap_ev": 4.975, "density_g_cm3": 4.862, "optical_permittivity": 4.776}, "standard_errors_of_sampling": {"electron_barrier_ev": 0.085, "hole_barrier_ev": 0.087, "insulator_gap_ev": 0.126, "density_g_cm3": 0.036, "optical_permittivity": 0.047}, "partly_crystallised_but_counted_with_the_rest": {"stacks": "0 of 10", "cells_of_the_glass": "0 of 6"}, "definitions": "The barrier for holes is the channel's valence edge less the insulator's, and that for electrons is the insulator's conduction edge less the channel's. By our own rule, the glass's valence edge passes over one filled level for every 20 anions, which in oxides usually puts it 0.2 to 0.7 eV under the highest, and with nitrogen can put it further. Its conduction edge passes over up to as many empty levels that are spread over fewer than ten atoms.", "run_times": ["r²SCAN and HSE06 on the channel's crystal in our DFT code (8 atoms): 8 s on 16 vCPUs (Intel Xeon).", "melt, quench and vibrations of the glass with PET-MAD, 6 runs (99 atoms): 1,515 to 1,631 s each on 4 vCPUs (AMD EPYC).", "r²SCAN relaxation of the glass in our DFT code, 6 runs (99 atoms): 95 to 451 s each on 16 vCPUs (AMD EPYC, Intel Xeon).", "levels of the glass in our DFT code, once with HSE06 and twice with dielectric-dependent PBE0, 6 runs (99 atoms): 178 to 382 s each on 16 vCPUs (AMD EPYC, Intel Xeon).", "melt and quench of the insulator on the channel with PET-MAD, 10 runs (270 atoms): 602 to 2,351 s each on 16 vCPUs (AMD EPYC, Intel Xeon).", "r²SCAN relaxation of the stack in our DFT code, 10 runs (366 atoms): 251 to 427 s each on 16 vCPUs (Intel Xeon)."]}